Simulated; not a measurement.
{"material": "amorphous Zr₂Al₂O₇", "defect": "interstitial C", "method": "These results are calculated by density functional theory, in the hybrid HSE06 unless a key names another functional. The film is modelled by 6 periodic cells, with no surface, which were chosen from 8 for a low energy and a wide gap. First the learned potential PET-MAD-S 1.6 quenched them from the melt at about 60 K/ps, with springs to keep hot anions from pairing. r²SCAN then aged each by keeping whichever of over 100 local disturbances lowered it, and r²SCAN+rVV10 relaxed it to zero stress. Plain r²SCAN then relaxed its atoms once more. Each site is a random hollow of a cell. The film only relaxes about the defect, and isn't melted or annealed with it, so an impurity that was there during growth may be bonded otherwise. The search can move the defect by a bond or more, and to another place at each charge. Our plane-wave PAW DFT code relaxed each charge at fixed volume and spin, first in r²SCAN (500 eV) from distorted starts and from the neighbouring charges' structures, and then in HSE06 (450 eV) from the best of those, at Γ. Spin–orbit coupling and zero-point motion are left out. Charged cells have Kumagai and Oba's correction, and vertical levels that of Gake et al., both in our own code, with the film's dielectric constants from perturbation theory in r²SCAN, at Γ in one to three of its cells.", "known_error": "In our tests, mostly on vacancies, H and main-group guests in oxides and nitrides, a site's thermodynamic level in HSE06 moved by 0.05 eV in VASP at the same structures (root mean square), by 0.2 in a cell four times as large, and by 0.2 with 60% more starts, which moved a mean of six sites by 0.1. Most hardly moved, and a few by 1 eV or more. Those starts moved HSE06's vertical levels by 0.4 eV, and formation energies in both HSE06 and r²SCAN by 0.2, apart from two sites in Si₃N₄. Where we compared them, HSE06's gaps of such cells lay from about 1.5 eV under measured ones (SiO₂ and AlN) to about 1 over (Nb₂O₅), so whether a level near an edge is in a real film's gap isn't settled.", "check_against_measurements": "In HSE06, eleven vertical levels in amorphous oxides were 0.9 eV from measured absorption, photoemission and detrapping energies (root mean square), which misses our bar of 0.6, though an absorption also has the attraction that these leave out. The error in a change was 1.2 eV, against 2.1 for predicting none. HSE06's thermodynamic levels in two silicate glasses failed against redox potentials in melts: under 80% of pairs were in order, and changes were worse than predicting none. A melt compensates each charge and these cells don't, and the errors follow the defect's charge, by about 1 eV for each unit.", "definitions": "A level is the Fermi level at which two relaxed charges are equal in energy, whatever barrier lies between them. A vertical level keeps the atoms of its first charge, and has no attraction between electron and hole. Each method's edges are its own highest filled and lowest empty levels of the same cell with nothing added. They can be tail states, and they and the film's own traps can lie on the miscoordinated atoms that a fast quench leaves. U is the level at which a charge gains an electron less that at which it loses one. It is given only at sites where every carrier is on or beside the defect, and the spin on the C changes in both steps with no bond between anions made or broken, so its mean needn't be the difference of the mean levels. A carrier counts as spread if under about half of it lies in a sphere of 15 atoms' volume. So small a cell can't hold a shallow, hydrogen-like state. A state with no unpaired electron is spin-restricted. Each method has its own state of each charge, which is the lowest that it found, except that one with a spread carrier has to be 0.7 eV lower to count, and one with a carrier trapped elsewhere 0.5 eV. Charges that weren't tried can be lower, as the film itself can trap further carriers. A bond is any contact within 0.45 Å of the covalent radii's sum that no third atom bridges at over 80°. Formation energies have the Fermi level at the method's own valence edge, and exchange atoms with graphite. They leave out what the glass itself gained, where undoing the defect shows a gain. If the C held all the change, its formal valence would be the charge. An atom's spin or share is that in its Voronoi cell.", "charges_tried": ["+4", "+3", "+2", "+1", "0", "−1", "−2", "−3", "−4"], "site": "3 of 6", "place_angstrom": [10.13, 7.62, 2.1], "the_host_cells_atoms_by_number_of_bonds_in_r2scan": {"Al": {"4": 6, "5": 11, "6": 3}, "O": {"2": 1, "3": 41, "4": 27, "5": 1}, "Zr": {"6": 5, "7": 9, "8": 6}}, "structure_before_relaxing_made_from_the_r2scan_host": {"lattice_angstrom": [[10.714, -0.112, -0.117], [-0.111, 10.955, 0.181], [-0.117, 0.184, 10.579]], "positions_angstrom": {"Al1": [8.22, 5.97, 4.53], "Al2": [-0.12, 9.54, 8.45], "Al3": [1.67, 11.92, 8.99], "Al4": [3.03, 5.37, 9.95], "Al5": [2.36, 6.04, 5.57], "Al6": [3.88, 1.42, 3.73], "Al7": [2.24, 8.37, 7.06], "Al8": [3.09, 9.42, 4.25], "Al9": [5.32, 5.04, 1.35], "Al10": [0.44, 10.5, 5.94], "Al11": [8.19, 6.18, 1.5], "Al12": [6.21, 10.92, 4.42], "Al13": [10.07, 7.25, 6.2], "Al14": [9.05, 4.87, 7.51], "Al15": [2.43, 8.72, 9.98], "Al16": [0.48, 9.7, 2.77], "Al17": [6.4, 0.67, 9.99], "Al18": [9.58, 0.92, 4.0], "Al19": [8.04, 8.99, 10.18], "Al20": [10.27, 1.46, 7.39], "O21": [3.46, 7.43, 6.14], "O22": [1.35, 4.75, 6.34], "O23": [5.18, 2.95, 7.46], "O24": [4.55, 4.38, 10.53], "O25": [7.58, 3.0, 1.59], "O26": [10.49, 10.19, 4.18], "O27": [0.03, 1.33, 9.42], "O28": [7.52, 8.66, 8.51], "O29": [3.18, 10.85, 3.2], "O30": [9.52, 5.05, 0.88], "O31": [9.71, 9.64, 9.77], "O32": [1.08, 7.31, 6.11], "O33": [3.54, 7.08, 9.63], "O34": [7.69, 10.77, 10.78], "O35": [8.66, 0.64, 7.5], "O36": [5.28, 4.23, 2.88], "O37": [8.04, 10.95, 4.48], "O38": [4.25, 8.09, 3.63], "O39": [9.62, 4.55, 9.16], "O40": [3.62, 9.01, 1.01], "O41": [9.45, 2.41, 0.06], "O42": [1.24, 5.3, 9.75], "O43": [9.86, 9.13, 6.68], "O44": [9.32, 5.28, 5.77], "O45": [4.66, 10.03, 5.07], "O46": [3.22, 2.28, 2.34], "O47": [9.79, 1.19, 2.27], "O48": [10.56, 1.17, 5.52], "O49": [6.85, 3.41, 5.56], "O50": [5.54, 9.14, 7.09], "O51": [0.85, 3.25, 1.36], "O52": [8.86, 7.26, 0.18], "O53": [2.43, 5.87, 3.78], "O54": [8.99, 2.66, 4.07], "O55": [9.31, 3.02, 7.04], "O56": [4.94, 0.8, 0.14], "O57": [1.74, 8.62, 3.27], "O58": [7.41, 7.53, 2.46], "O59": [2.77, 5.2, 1.28], "O60": [2.07, 10.51, 10.01], "O61": [8.18, 5.06, 3.06], "O62": [6.55, 6.13, 5.12], "O63": [6.73, 2.38, 9.48], "O64": [6.9, 5.35, 0.56], "O65": [1.14, 8.31, 8.6], "O66": [1.11, 2.54, 7.71], "O67": [3.78, 1.5, 5.49], "O68": [9.22, 7.45, 4.58], "O69": [6.28, -2.27, 10.36], "O70": [6.42, 0.61, 5.99], "O71": [7.17, 8.8, 5.33], "O72": [0.19, 4.42, 3.54], "O73": [3.35, 1.3, 7.99], "O74": [9.58, 9.36, 1.94], "O75": [1.88, 2.93, 4.71], "O76": [3.47, 9.21, 8.28], "O77": [1.38, 7.54, 0.54], "O78": [9.65, 6.64, 7.86], "O79": [4.77, 6.65, 1.66], "O80": [1.06, -0.05, 1.41], "O81": [2.39, 2.13, 10.19], "O82": [5.61, 6.62, 7.51], "O83": [6.43, 9.87, 2.97], "O84": [0.66, 10.96, 7.73], "O85": [7.36, 4.45, 8.02], "O86": [3.86, 4.81, 5.86], "O87": [3.2, 4.16, 8.53], "O88": [5.94, 11.2, 8.5], "O89": [2.13, 9.81, 5.86], "O90": [5.67, 1.46, 3.52], "Zr91": [3.04, 0.32, 0.98], "Zr92": [10.71, 3.5, 5.26], "Zr93": [9.77, 0.45, 11.0], "Zr94": [5.72, 4.83, 6.61], "Zr95": [4.5, 0.0, 6.83], "Zr96": [7.2, 2.18, 7.24], "Zr97": [2.76, 7.1, 2.16], "Zr98": [7.54, 9.91, 7.02], "Zr99": [5.23, 8.06, 8.8], "Zr100": [9.63, 3.32, 2.13], "Zr101": [2.14, 3.94, 2.8], "Zr102": [8.36, 9.04, 3.54], "Zr103": [10.45, 6.58, 9.86], "Zr104": [5.53, 8.5, 1.83], "Zr105": [5.37, 7.84, 5.46], "Zr106": [7.83, 4.01, 10.19], "Zr107": [4.36, 2.7, 9.4], "Zr108": [0.49, 3.38, 9.95], "Zr109": [6.79, 3.18, 3.46], "Zr110": [2.87, 3.12, 6.61], "C111": [10.13, 7.62, 2.1]}}, "gap_in_hse06_ev": 5.06, "gap_in_r2scan_ev": 3.94, "levels": [{"charges": "+4/+3", "above_valence_edge_in_hse06_ev": 3.11, "below_conduction_edge_in_hse06_ev": 1.95, "above_valence_edge_in_r2scan_ev": 2.25}, {"charges": "+3/+2", "above_valence_edge_in_hse06_ev": 1.69, "below_conduction_edge_in_hse06_ev": 3.37, "above_valence_edge_in_r2scan_ev": 0.89}, {"charges": "+2/+1", "above_valence_edge_in_hse06_ev": 3.69, "below_conduction_edge_in_hse06_ev": 1.38, "above_valence_edge_in_r2scan_ev": 2.86}, {"charges": "+1/0", "above_valence_edge_in_hse06_ev": 3.61, "below_conduction_edge_in_hse06_ev": 1.45, "above_valence_edge_in_r2scan_ev": 2.8}, {"charges": "0/−1", "above_valence_edge_in_hse06_ev": 3.82, "below_conduction_edge_in_hse06_ev": 1.24, "above_valence_edge_in_r2scan_ev": 2.88}, {"charges": "−1/−2", "above_valence_edge_in_hse06_ev": 3.48, "below_conduction_edge_in_hse06_ev": 1.58, "above_valence_edge_in_r2scan_ev": 2.82}, {"charges": "−2/−3", "above_valence_edge_in_hse06_ev": 4.23, "below_conduction_edge_in_hse06_ev": 0.84, "above_valence_edge_in_r2scan_ev": 3.43}, {"charges": "−3/−4", "above_valence_edge_in_hse06_ev": 4.53, "below_conduction_edge_in_hse06_ev": 0.53, "above_valence_edge_in_r2scan_ev": 3.72}, {"charges": "+4/+2", "above_valence_edge_in_hse06_ev": 2.4, "below_conduction_edge_in_hse06_ev": 2.66, "above_valence_edge_in_r2scan_ev": 1.57}, {"charges": "+2/0", "above_valence_edge_in_hse06_ev": 3.65, "below_conduction_edge_in_hse06_ev": 1.42, "above_valence_edge_in_r2scan_ev": 2.83}, {"charges": "0/−2", "above_valence_edge_in_hse06_ev": 3.65, "below_conduction_edge_in_hse06_ev": 1.41, "above_valence_edge_in_r2scan_ev": 2.85}], "vertical_levels": [{"from_charge": "+3", "to_charge": "+4", "above_valence_edge_in_hse06_ev": 0.42, "below_conduction_edge_in_hse06_ev": 4.65}, {"from_charge": "+3", "to_charge": "+2", "above_valence_edge_in_hse06_ev": 4.5, "below_conduction_edge_in_hse06_ev": 0.56}, {"from_charge": "+1", "to_charge": "+2", "above_valence_edge_in_hse06_ev": 2.04, "below_conduction_edge_in_hse06_ev": 3.02}, {"from_charge": "+1", "to_charge": "0", "above_valence_edge_in_hse06_ev": 4.92, "below_conduction_edge_in_hse06_ev": 0.14}, {"from_charge": "0", "to_charge": "+1", "above_valence_edge_in_hse06_ev": 1.95, "below_conduction_edge_in_hse06_ev": 3.11}, {"from_charge": "−1", "to_charge": "0", "above_valence_edge_in_hse06_ev": 1.6, "below_conduction_edge_in_hse06_ev": 3.46}, {"from_charge": "−1", "to_charge": "−2", "above_valence_edge_in_hse06_ev": 4.86, "below_conduction_edge_in_hse06_ev": 0.21}, {"from_charge": "−2", "to_charge": "−1", "above_valence_edge_in_hse06_ev": 1.88, "below_conduction_edge_in_hse06_ev": 3.18}, {"from_charge": "−3", "to_charge": "−2", "above_valence_edge_in_hse06_ev": 2.29, "below_conduction_edge_in_hse06_ev": 2.77}, {"from_charge": "−3", "to_charge": "−4", "above_valence_edge_in_hse06_ev": 5.45, "below_conduction_edge_in_hse06_ev": -0.38, "notes_on_hse06": ["Here it lies within the conduction band."]}, {"from_charge": "−4", "to_charge": "−3", "above_valence_edge_in_hse06_ev": 3.55, "below_conduction_edge_in_hse06_ev": 1.51}], "u_by_charge_in_hse06_ev": {"+3": -1.43, "+2": 2.0, "+1": -0.08, "0": 0.22, "−1": -0.34, "−2": 0.75, "−3": 0.31}, "states_in_hse06": [{"charge": "+4", "unpaired_electrons": 0, "lowest_of_the_charges_tried_at_fermi_levels": "below 2.40 eV", "formation_energy_in_r2scan_ev": -3.79, "correction_included_in_hse06_ev": 2.02, "bonds_of_the_added_C": "O at 1.25, O at 1.26, O at 1.33 Å", "unpaired_electrons_tried_in_either_method": [0], "starts": {"HSE06": 1, "r²SCAN": 11}, "largest_force_ev_per_angstrom": 0.01, "relaxed_positions_of_atoms_that_moved_over_0.15_angstrom": {"Al4": [3.09, 5.53, 10.02], "Al6": [3.53, 1.52, 3.82], "Al8": [3.07, 9.35, 4.41], "Al11": [8.09, 6.12, 1.61], "Al15": [2.67, 8.89, 9.84], "Al16": [0.87, 9.96, 2.98], "Al19": [7.97, 9.26, 10.14], "O22": [1.36, 4.56, 6.13], "O23": [5.08, 3.05, 7.52], "O25": [7.47, 3.13, 1.58], "O27": [0.05, 1.55, 9.37], "O29": [2.67, 10.85, 3.42], "O30": [9.37, 5.15, 0.71], "O31": [9.68, 9.83, 9.8], "O32": [1.08, 7.15, 6.3], "O33": [3.6, 7.22, 9.68], "O34": [7.71, 10.9, 10.89], "O39": [9.77, 4.42, 9.04], "O41": [9.22, 2.42, 0.08], "O42": [1.28, 5.65, 9.72], "O44": [9.33, 5.12, 5.7], "O46": [3.16, 2.13, 2.14], "O51": [0.81, 3.37, 1.09], "O52": [9.06, 7.63, 0.45], "O57": [1.77, 8.52, 3.39], "O64": [6.9, 5.49, 0.49], "O65": [1.17, 8.34, 8.75], "O67": [3.76, 1.34, 5.61], "O72": [0.28, 4.16, 3.45], "O74": [10.0, 8.87, 2.04], "O75": [2.37, 2.85, 4.45], "O77": [0.51, 7.56, 0.94], "O78": [9.49, 6.56, 7.78], "O86": [3.83, 4.86, 6.04], "O87": [2.86, 4.1, 8.79], "O89": [2.01, 9.74, 5.92], "O90": [5.43, 1.45, 3.54], "Zr93": [9.8, 0.7, 10.88], "Zr97": [2.88, 7.06, 2.41], "Zr101": [2.15, 3.88, 2.61], "Zr102": [8.34, 9.04, 3.69], "Zr103": [10.29, 6.34, 9.66], "Zr108": [0.95, 3.53, 9.64], "Zr109": [6.65, 3.09, 3.44], "C111": [10.15, 8.01, 1.12]}}, {"charge": "+3", "unpaired_electrons": 1, "carriers": "on or beside the defect", "formation_energy_in_r2scan_ev": -1.54, "correction_included_in_hse06_ev": 1.18, "bonds_of_the_added_C": "O at 1.31, O at 1.35, O at 1.42 Å", "atoms_with_most_spin": [{"atom": "C111", "spin": 0.55}, {"atom": "O77", "spin": 0.13, "from_the_added_atom_angstrom": 1.3, "bonds": "C at 1.31, Zr at 2.24, Zr at 2.78 Å"}], "unpaired_electrons_tried_in_either_method": [1], "starts": {"HSE06": 1, "r²SCAN": 24}, "largest_force_ev_per_angstrom": 0.014, "relaxed_positions_of_atoms_that_moved_over_0.15_angstrom": {"Al4": [3.09, 5.53, 10.0], "Al6": [3.66, 1.59, 3.77], "Al15": [2.66, 8.9, 9.82], "Al16": [0.61, 9.78, 2.85], "Al19": [7.99, 9.21, 10.16], "O22": [1.36, 4.55, 6.09], "O23": [5.08, 3.05, 7.53], "O27": [0.06, 1.54, 9.35], "O29": [2.99, 10.92, 3.31], "O30": [9.38, 5.08, 0.71], "O31": [9.69, 9.81, 9.79], "O32": [1.09, 7.16, 6.26], "O39": [9.78, 4.42, 9.04], "O41": [9.23, 2.38, 0.07], "O42": [1.29, 5.64, 9.71], "O44": [9.3, 5.12, 5.7], "O46": [3.21, 2.2, 2.08], "O51": [0.82, 3.35, 1.08], "O52": [8.95, 7.53, 0.38], "O59": [2.74, 5.35, 1.23], "O66": [1.19, 2.51, 7.58], "O67": [3.78, 1.33, 5.59], "O72": [0.3, 4.1, 3.46], "O74": [9.84, 8.85, 2.03], "O75": [2.53, 2.91, 4.41], "O77": [0.45, 7.46, 0.99], "O78": [9.51, 6.56, 7.79], "O86": [3.84, 4.86, 6.04], "O87": [2.87, 4.1, 8.79], "O90": [5.52, 1.51, 3.56], "Zr92": [10.54, 3.47, 5.21], "Zr93": [9.8, 0.67, 10.87], "Zr97": [2.84, 7.09, 2.36], "Zr101": [2.18, 3.89, 2.59], "Zr102": [8.31, 9.03, 3.68], "Zr103": [10.29, 6.35, 9.71], "Zr108": [0.95, 3.53, 9.63], "Zr110": [2.95, 3.03, 6.5], "C111": [9.98, 7.71, 1.33]}}, {"charge": "+2", "unpaired_electrons": 0, "carriers": "on or beside the defect", "lowest_of_the_charges_tried_at_fermi_levels": "above 2.40 eV and below 3.65 eV", "formation_energy_in_r2scan_ev": -0.64, "correction_included_in_hse06_ev": 0.64, "bonds_of_the_added_C": "O at 1.26, O at 1.30, Al at 1.95 Å", "other_minima": [{"uncorrected_energy_over_this_in_hse06_ev": 0.26, "unpaired_electrons": 0}], "unpaired_electrons_tried_in_either_method": [0, 2], "starts": {"HSE06": 2, "r²SCAN": 33}, "largest_force_ev_per_angstrom": 0.018, "relaxed_positions_of_atoms_that_moved_over_0.15_angstrom": {"Al1": [8.12, 5.98, 4.89], "Al4": [3.03, 5.53, 9.75], "Al5": [2.48, 5.87, 5.42], "Al6": [3.72, 1.53, 3.74], "Al7": [2.34, 8.22, 6.96], "Al9": [5.11, 4.99, 1.27], "Al11": [7.52, 6.17, 2.16], "Al14": [9.01, 4.88, 7.72], "Al17": [6.35, 0.45, 9.94], "O21": [3.61, 7.28, 6.04], "O22": [1.45, 4.47, 6.01], "O24": [5.32, 3.83, 10.65], "O25": [7.65, 3.1, 1.74], "O30": [10.12, 5.65, 1.18], "O32": [1.19, 7.08, 6.11], "O38": [4.13, 8.17, 3.52], "O39": [9.54, 4.76, 9.45], "O42": [1.32, 5.23, 9.44], "O44": [9.27, 5.1, 5.9], "O46": [3.27, 2.16, 2.04], "O50": [5.56, 8.82, 7.01], "O51": [0.83, 3.38, 1.17], "O52": [9.16, 7.26, 0.14], "O53": [2.47, 5.79, 3.57], "O55": [9.43, 3.04, 7.28], "O56": [4.92, 0.65, 0.11], "O58": [6.96, 7.56, 3.05], "O59": [3.23, 4.99, 0.96], "O61": [8.0, 5.06, 3.42], "O62": [6.52, 6.2, 5.62], "O63": [6.71, 2.08, 9.31], "O64": [6.87, 5.41, 0.74], "O67": [3.62, 1.17, 5.56], "O68": [9.18, 7.4, 4.73], "O69": [6.49, -2.39, 10.56], "O70": [6.35, 0.54, 6.15], "O72": [0.38, 3.97, 3.56], "O75": [2.73, 2.93, 4.34], "O77": [1.51, 7.47, 0.46], "O82": [5.69, 6.35, 8.31], "O85": [7.36, 4.29, 8.14], "O87": [3.66, 4.34, 8.61], "O88": [5.84, 10.55, 8.65], "O89": [2.09, 9.65, 5.8], "O90": [5.56, 1.54, 3.69], "Zr92": [10.49, 3.53, 5.33], "Zr94": [5.55, 4.9, 7.01], "Zr95": [4.45, -0.23, 6.85], "Zr99": [5.35, 8.12, 8.9], "Zr101": [2.3, 3.85, 2.59], "Zr102": [8.31, 9.11, 3.66], "Zr103": [10.74, 6.59, 9.62], "Zr104": [5.44, 8.65, 1.84], "Zr105": [5.41, 7.89, 5.19], "Zr106": [7.39, 3.84, 10.33], "Zr108": [0.36, 3.38, 9.82], "Zr109": [6.69, 3.25, 3.59], "Zr110": [3.0, 2.94, 6.44], "C111": [9.18, 6.49, 1.19]}}, {"charge": "+1", "unpaired_electrons": 1, "carriers": "on or beside the defect", "formation_energy_in_r2scan_ev": 2.22, "correction_included_in_hse06_ev": 0.19, "bonds_of_the_added_C": "O at 1.34, O at 1.37, Zr at 2.14 Å", "atoms_with_most_spin": [{"atom": "C111", "spin": 0.53}, {"atom": "Zr103", "spin": 0.12, "from_the_added_atom_angstrom": 2.1, "bonds": "O at 1.98, O at 2.13, C at 2.14, O at 2.15, O at 2.19, O at 2.33 Å"}, {"atom": "O52", "spin": 0.11, "from_the_added_atom_angstrom": 1.3, "bonds": "C at 1.34, Al at 1.88, Al at 1.90 Å"}], "other_minima": [{"uncorrected_energy_over_this_in_hse06_ev": 0.31, "unpaired_electrons": 1}], "unpaired_electrons_tried_in_either_method": [1], "starts": {"HSE06": 2, "r²SCAN": 48}, "largest_force_ev_per_angstrom": 0.01, "relaxed_positions_of_atoms_that_moved_over_0.15_angstrom": {"Al1": [8.12, 5.98, 4.76], "Al4": [3.23, 5.34, 9.71], "Al5": [2.47, 5.93, 5.46], "Al6": [3.65, 1.6, 3.77], "Al9": [4.97, 5.04, 1.32], "Al11": [7.67, 6.13, 1.87], "Al13": [10.2, 7.35, 6.15], "O21": [3.62, 7.3, 6.15], "O22": [1.42, 4.58, 6.1], "O23": [5.28, 2.8, 7.44], "O24": [4.59, 4.29, 10.41], "O29": [3.05, 10.96, 3.25], "O30": [9.19, 5.23, 1.06], "O32": [1.21, 7.19, 6.1], "O36": [5.11, 4.23, 2.86], "O42": [1.47, 5.13, 9.52], "O44": [9.27, 5.09, 5.77], "O46": [3.21, 2.23, 2.09], "O50": [5.57, 8.96, 7.05], "O51": [0.78, 3.44, 1.26], "O52": [8.57, 7.27, 0.65], "O58": [7.12, 7.56, 2.8], "O59": [3.0, 5.19, 1.18], "O61": [7.93, 5.08, 3.29], "O62": [6.51, 6.2, 5.48], "O64": [6.69, 5.29, 0.67], "O67": [3.74, 1.32, 5.58], "O72": [0.24, 4.24, 3.54], "O75": [2.4, 2.85, 4.4], "O77": [1.55, 7.54, 0.43], "O78": [9.74, 6.58, 7.69], "O82": [5.67, 6.31, 8.14], "O86": [3.92, 4.72, 5.73], "O87": [3.52, 4.23, 8.25], "O88": [5.99, 10.99, 8.52], "O90": [5.51, 1.56, 3.61], "Zr92": [10.55, 3.52, 5.27], "Zr94": [5.57, 4.83, 6.85], "Zr103": [10.94, 6.56, 9.46], "Zr104": [5.45, 8.63, 1.83], "Zr105": [5.38, 7.94, 5.27], "Zr109": [6.64, 3.27, 3.51], "Zr110": [2.93, 3.03, 6.51], "C111": [9.48, 6.34, 0.32]}}, {"charge": "0", "unpaired_electrons": 0, "carriers": "on or beside the defect", "lowest_of_the_charges_tried_at_fermi_levels": "above 3.65 eV and below 3.65 eV", "formation_energy_in_r2scan_ev": 5.01, "bonds_of_the_added_C": "O at 1.44, O at 1.48, Al at 1.93, Zr at 2.26 Å", "other_minima": [{"uncorrected_energy_over_this_in_hse06_ev": 0.1, "unpaired_electrons": 0}, {"uncorrected_energy_over_this_in_hse06_ev": 0.61, "unpaired_electrons": 2}], "unpaired_electrons_tried_in_either_method": [0, 2], "starts": {"HSE06": 3, "r²SCAN": 41}, "largest_force_ev_per_angstrom": 0.03, "relaxed_positions_of_atoms_that_moved_over_0.15_angstrom": {"Al6": [3.74, 1.57, 3.78], "Al9": [5.39, 5.1, 1.22], "Al10": [0.36, 10.42, 5.82], "Al11": [8.22, 6.22, 1.66], "Al16": [0.48, 9.41, 2.64], "Al17": [6.32, 0.8, 9.98], "Al19": [8.04, 9.29, 10.29], "O22": [1.41, 4.62, 5.99], "O23": [5.04, 3.06, 7.52], "O24": [4.64, 4.5, 10.34], "O26": [10.37, 10.02, 4.01], "O27": [0.08, 1.49, 9.26], "O28": [7.6, 8.73, 8.62], "O32": [1.09, 7.18, 6.19], "O34": [7.74, 11.11, 10.5], "O36": [5.36, 4.25, 2.73], "O42": [1.24, 5.5, 9.71], "O44": [9.32, 5.12, 5.81], "O46": [3.21, 2.16, 2.11], "O48": [10.53, 1.09, 5.35], "O51": [0.89, 3.4, 1.21], "O52": [9.12, 7.6, 0.7], "O55": [9.18, 2.94, 7.08], "O58": [7.23, 7.46, 2.58], "O64": [7.02, 5.47, 0.53], "O66": [0.99, 2.58, 7.18], "O67": [3.73, 1.28, 5.6], "O68": [9.2, 7.37, 4.72], "O69": [6.33, -2.07, 10.41], "O72": [0.41, 3.92, 3.6], "O74": [8.86, 9.64, 1.6], "O75": [2.83, 3.03, 4.42], "O86": [3.85, 4.94, 6.09], "O87": [2.79, 3.99, 8.76], "O88": [5.82, 11.38, 8.5], "Zr92": [10.56, 3.41, 5.39], "Zr93": [9.79, 0.61, 10.92], "Zr101": [2.28, 3.91, 2.67], "Zr108": [0.71, 3.48, 9.85], "C111": [9.62, 8.44, 1.8]}}, {"charge": "−1", "unpaired_electrons": 1, "carriers": "on or beside the defect", "formation_energy_in_r2scan_ev": 7.89, "correction_included_in_hse06_ev": 0.01, "bonds_of_the_added_C": "O at 1.45, Al at 1.94, Zr at 2.22, Al at 2.36 Å", "atoms_with_most_spin": [{"atom": "C111", "spin": 0.64}, {"atom": "Zr102", "spin": 0.15, "from_the_added_atom_angstrom": 2.2, "bonds": "O at 2.08, O at 2.10, O at 2.16, O at 2.19, O at 2.19, C at 2.22, O at 2.24, O at 2.52 Å"}], "other_minima": [{"uncorrected_energy_over_this_in_hse06_ev": 0.22, "unpaired_electrons": 1}, {"uncorrected_energy_over_this_in_hse06_ev": 0.7, "unpaired_electrons": 1, "carriers": "some trapped elsewhere in the film"}], "unpaired_electrons_tried_in_either_method": [1, 3], "starts": {"HSE06": 3, "r²SCAN": 47}, "largest_force_ev_per_angstrom": 0.019, "relaxed_positions_of_atoms_that_moved_over_0.15_angstrom": {"Al6": [3.73, 1.57, 3.77], "Al11": [8.4, 6.34, 1.6], "Al16": [0.52, 9.44, 2.78], "O22": [1.42, 4.58, 6.06], "O30": [9.66, 5.11, 0.96], "O34": [7.71, 10.95, 10.62], "O44": [9.29, 5.04, 5.78], "O46": [3.24, 2.17, 2.09], "O52": [8.79, 7.2, -0.03], "O57": [1.88, 8.54, 3.34], "O58": [7.19, 7.46, 2.56], "O64": [7.04, 5.39, 0.64], "O66": [1.1, 2.53, 7.47], "O67": [3.75, 1.29, 5.59], "O68": [9.19, 7.35, 4.76], "O72": [0.36, 4.01, 3.62], "O74": [8.97, 9.28, 1.52], "O75": [2.7, 2.95, 4.43], "O80": [0.95, -0.24, 1.41], "Zr92": [10.56, 3.42, 5.38], "Zr101": [2.25, 3.9, 2.67], "C111": [9.76, 8.2, 2.07]}}, {"charge": "−2", "unpaired_electrons": 0, "carriers": "on or beside the defect", "lowest_of_the_charges_tried_at_fermi_levels": "above 3.65 eV and below 4.23 eV", "formation_energy_in_r2scan_ev": 10.71, "correction_included_in_hse06_ev": 0.16, "bonds_of_the_added_C": "O at 1.55, Al at 1.94, Zr at 2.23, Zr at 2.41 Å", "other_minima": [{"uncorrected_energy_over_this_in_hse06_ev": 0.15, "unpaired_electrons": 0}], "unpaired_electrons_tried_in_either_method": [0, 2], "starts": {"HSE06": 2, "r²SCAN": 21}, "largest_force_ev_per_angstrom": 0.03, "relaxed_positions_of_atoms_that_moved_over_0.15_angstrom": {"Al4": [2.87, 5.54, 10.0], "Al6": [3.76, 1.61, 3.81], "Al14": [8.91, 5.12, 7.61], "Al16": [0.51, 9.36, 2.73], "O22": [1.35, 4.62, 6.04], "O23": [4.96, 3.11, 7.61], "O24": [4.53, 4.52, 10.35], "O26": [10.44, 10.05, 4.05], "O28": [7.49, 8.83, 8.52], "O29": [3.07, 10.96, 3.35], "O31": [9.84, 9.35, 9.78], "O34": [7.79, 11.0, 10.52], "O35": [8.64, 0.46, 7.51], "O39": [9.59, 4.38, 9.03], "O40": [3.71, 9.18, 1.18], "O42": [1.02, 5.65, 9.96], "O44": [9.19, 5.0, 5.84], "O46": [3.23, 2.2, 2.14], "O48": [10.57, 1.09, 5.38], "O49": [6.67, 3.34, 5.63], "O51": [0.87, 3.4, 1.28], "O52": [8.45, 7.17, -0.04], "O55": [9.08, 2.75, 7.02], "O57": [1.9, 8.57, 3.4], "O58": [7.2, 7.44, 2.59], "O66": [0.91, 2.59, 7.28], "O67": [3.78, 1.35, 5.63], "O68": [9.24, 7.28, 4.69], "O69": [6.23, -1.96, 10.34], "O71": [7.22, 8.63, 5.27], "O72": [0.36, 3.89, 3.67], "O73": [3.2, 1.36, 8.01], "O74": [8.95, 9.26, 1.47], "O75": [2.78, 3.03, 4.46], "O77": [1.63, 7.72, 0.67], "O78": [9.47, 6.76, 7.74], "O79": [4.82, 6.74, 1.51], "O80": [0.95, -0.26, 1.41], "O81": [2.29, 2.0, 10.25], "O86": [3.79, 4.94, 6.15], "O87": [2.6, 4.07, 8.86], "O88": [5.77, 11.4, 8.5], "Zr92": [10.47, 3.38, 5.48], "Zr97": [2.92, 7.15, 2.22], "Zr98": [7.59, 9.86, 6.87], "Zr102": [8.42, 8.87, 3.49], "Zr103": [10.35, 7.05, 10.54], "Zr107": [4.15, 2.71, 9.51], "Zr108": [0.6, 3.64, 9.88], "C111": [9.83, 8.07, 1.94]}}, {"charge": "−3", "unpaired_electrons": 1, "carriers": "on or beside the defect", "lowest_of_the_charges_tried_at_fermi_levels": "above 4.23 eV and below 4.53 eV", "formation_energy_in_r2scan_ev": 14.14, "correction_included_in_hse06_ev": 0.5, "bonds_of_the_added_C": "Al at 2.02, Zr at 2.15, Al at 2.27, Zr at 2.53 Å", "atoms_with_most_spin": [{"atom": "C111", "spin": 0.72}], "unpaired_electrons_tried_in_either_method": [1], "starts": {"HSE06": 1, "r²SCAN": 29}, "largest_force_ev_per_angstrom": 0.024, "relaxed_positions_of_atoms_that_moved_over_0.15_angstrom": {"Al1": [8.21, 5.85, 4.63], "Al3": [1.65, 11.79, 9.09], "Al4": [2.87, 5.53, 10.02], "Al6": [3.76, 1.66, 3.82], "Al11": [8.26, 6.24, 1.64], "Al14": [8.94, 5.04, 7.58], "Al15": [2.47, 8.7, 9.76], "Al16": [0.35, 9.3, 2.63], "O22": [1.35, 4.63, 6.08], "O23": [4.97, 3.11, 7.65], "O24": [4.52, 4.51, 10.38], "O26": [10.45, 9.96, 4.1], "O29": [3.04, 11.04, 3.4], "O31": [9.85, 9.41, 9.84], "O34": [7.78, 10.92, 10.52], "O35": [8.65, 0.44, 7.52], "O39": [9.63, 4.28, 8.99], "O40": [3.78, 9.3, 1.34], "O42": [1.04, 5.63, 10.0], "O44": [9.19, 4.93, 5.81], "O46": [3.28, 2.26, 2.15], "O47": [10.04, 1.26, 2.32], "O48": [10.58, 1.05, 5.37], "O49": [6.67, 3.32, 5.63], "O51": [0.89, 3.42, 1.3], "O52": [8.54, 7.29, 0.12], "O54": [8.87, 2.55, 4.07], "O55": [9.09, 2.72, 6.99], "O57": [1.88, 8.65, 3.33], "O58": [7.25, 7.46, 2.57], "O60": [2.19, 10.43, 10.03], "O65": [1.22, 8.37, 8.47], "O66": [0.93, 2.57, 7.23], "O67": [3.86, 1.41, 5.64], "O68": [9.16, 7.28, 4.78], "O69": [6.23, -2.02, 10.3], "O71": [7.17, 8.68, 5.22], "O72": [0.35, 3.99, 3.68], "O73": [3.21, 1.35, 8.01], "O74": [9.2, 9.78, 1.87], "O75": [2.68, 2.99, 4.49], "O77": [1.74, 7.77, 0.59], "O78": [9.44, 6.69, 7.71], "O79": [4.8, 6.76, 1.52], "O80": [1.03, -0.3, 1.38], "O81": [2.31, 1.98, 10.27], "O86": [3.8, 4.91, 6.13], "O87": [2.6, 4.06, 8.87], "O88": [5.78, 11.37, 8.49], "Zr91": [3.01, 0.28, 1.14], "Zr92": [10.5, 3.35, 5.45], "Zr97": [2.88, 7.2, 2.25], "Zr98": [7.59, 9.86, 6.84], "Zr102": [8.46, 8.84, 3.49], "Zr103": [10.44, 7.01, 10.76], "Zr107": [4.15, 2.71, 9.53], "Zr108": [0.61, 3.61, 9.9], "C111": [10.11, 7.44, 2.19]}}, {"charge": "−4", "unpaired_electrons": 0, "carriers": "on or beside the defect", "lowest_of_the_charges_tried_at_fermi_levels": "above 4.53 eV", "formation_energy_in_r2scan_ev": 17.86, "correction_included_in_hse06_ev": 1.16, "bonds_of_the_added_C": "Al at 1.97, Zr at 2.00, Al at 2.38, Zr at 2.56 Å", "unpaired_electrons_tried_in_either_method": [0], "starts": {"HSE06": 1, "r²SCAN": 16}, "largest_force_ev_per_angstrom": 0.012, "relaxed_positions_of_atoms_that_moved_over_0.15_angstrom": {"Al1": [8.2, 5.83, 4.64], "Al3": [1.65, 11.78, 9.11], "Al4": [2.9, 5.5, 10.0], "Al6": [3.77, 1.68, 3.84], "Al9": [5.2, 5.11, 1.27], "Al14": [8.94, 5.07, 7.61], "Al15": [2.48, 8.69, 9.72], "Al16": [0.35, 9.27, 2.63], "Al20": [10.22, 1.32, 7.46], "O22": [1.35, 4.63, 6.1], "O23": [4.99, 3.09, 7.64], "O24": [4.54, 4.49, 10.34], "O26": [10.47, 9.97, 4.11], "O29": [3.01, 11.08, 3.43], "O31": [9.84, 9.41, 9.86], "O34": [7.78, 10.9, 10.52], "O35": [8.66, 0.41, 7.54], "O37": [8.07, 10.81, 4.57], "O39": [9.63, 4.29, 8.99], "O40": [3.81, 9.38, 1.42], "O42": [1.09, 5.57, 10.03], "O44": [9.17, 4.91, 5.83], "O46": [3.29, 2.27, 2.16], "O47": [10.06, 1.28, 2.33], "O48": [10.59, 1.05, 5.38], "O49": [6.68, 3.32, 5.64], "O51": [0.88, 3.43, 1.32], "O52": [8.47, 7.27, 0.11], "O54": [8.87, 2.54, 4.08], "O55": [9.08, 2.69, 7.01], "O57": [1.9, 8.69, 3.34], "O58": [7.26, 7.45, 2.58], "O59": [2.98, 5.23, 1.29], "O60": [2.22, 10.42, 10.04], "O64": [6.89, 5.26, 0.68], "O65": [1.22, 8.37, 8.44], "O66": [0.92, 2.56, 7.24], "O67": [3.87, 1.43, 5.66], "O68": [9.15, 7.27, 4.8], "O69": [6.19, -1.99, 10.29], "O71": [7.17, 8.67, 5.22], "O72": [0.34, 3.96, 3.71], "O73": [3.2, 1.34, 8.01], "O74": [9.18, 9.82, 1.91], "O75": [2.68, 3.0, 4.5], "O77": [1.81, 7.78, 0.56], "O78": [9.44, 6.71, 7.69], "O79": [4.77, 6.79, 1.52], "O80": [1.03, -0.31, 1.38], "O81": [2.32, 1.99, 10.28], "O86": [3.81, 4.9, 6.15], "O87": [2.64, 4.03, 8.81], "O88": [5.76, 11.37, 8.5], "Zr91": [3.0, 0.29, 1.16], "Zr92": [10.49, 3.34, 5.47], "Zr97": [2.82, 7.2, 2.26], "Zr98": [7.6, 9.85, 6.82], "Zr102": [8.48, 8.82, 3.48], "Zr103": [10.43, 7.06, 10.89], "Zr107": [4.17, 2.68, 9.52], "Zr108": [0.6, 3.63, 9.92], "C111": [10.2, 7.41, 2.2]}}]}